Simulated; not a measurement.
{"formula": "Pd9CuSb2", "space_group": "P4/mmm", "property": "plasma frequency and Fermi velocity", "method": {"name": "r²SCAN", "program": "The DFT code and BoltzTraP2 26.3.1", "known_error": "In our tests on 28 metals, its plasma frequencies missed the measured ones by 13% in the median and were mostly too high, most of all in the magnets Fe and FeSn, at 1.7 and 2.6 times the measured."}, "notes": ["BoltzTraP2 interpolated the bands from 1734 irreducible k-points. The sums over the Fermi surface are at 300 K, without spin–orbit coupling. The plasma frequency is Drude's, unscreened. All electrons are taken to have one mean free path λ, which isn't calculated. Correlations that make electrons heavier are left out."], "values": {"plasma_frequency_eV": 2.87, "rms_fermi_velocity_1e5_m_per_s": 2.88, "resistivity_times_mean_free_path_1e-16_ohm_m2": 19.6, "lowest_plasma_frequency_eV": 2.68, "highest_plasma_frequency_eV": 2.96, "resistivity_times_mean_free_path_along_best_axis_1e-16_ohm_m2": 19.2, "resistivity_times_mean_free_path_along_worst_axis_1e-16_ohm_m2": 19.9}, "structure": {"cell": {"a": 3.982, "c": 11.759}, "sites": [["Pd", "1a", 0, 0, 0], ["Pd", "2e", 0, 0.5, 0.5], ["Pd", "2g", 0, 0, 0.3327], ["Pd", "4i", 0, 0.5, 0.1584], ["Cu", "1c", 0.5, 0.5, 0], ["Sb", "2h", 0.5, 0.5, 0.3198]], "relaxed_in": "r²SCAN", "starting_structure": "a calculated one from the Alexandria database"}, "ground_state": {"method": "r²SCAN", "program": "dft", "energy_above_hull_meV_per_atom": 36, "magnetic_order": "none"}, "notes_on_the_results": {"notes": ["The plasma frequency is 2.96 eV in the ab plane and 2.68 along c, with a root mean square of 2.87. On their own k-mesh, these sums have 0.59 states per eV and atom at the Fermi level.", "The resistivity times λ is 19.9 × 10⁻¹⁶ Ω m² in the ab plane and 19.2 along c, with a harmonic mean of 19.6."]}, "run_times": {"this_property": ["r²SCAN single point with band energies (12 atoms, 256 k-points, bands at 50 k-points): 20 s on 4 vCPUs (AMD EPYC).", "r²SCAN single point with band energies, 10 runs (12 atoms, 256 k-points): from 10 s (bands at 126 k-points) to 29 s (bands at 578 k-points) on 16 vCPUs (AMD EPYC), summing to 3.5 min.", "BoltzTraP2, band interpolation and Boltzmann transport, 5 runs (12 atoms): from 4 s (9 bands, 50 irreducible k-points) to 23 s (10 bands, 1,734 irreducible k-points) on 4 vCPUs (AMD EPYC), summing to 43 s.", "Together these used 61 vCPU-minutes."]}}